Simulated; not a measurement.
{"formula": "NiAgSn6", "space_group": "R-3", "property": "plasma frequency and Fermi velocity", "method": {"name": "r²SCAN", "program": "The DFT code and BoltzTraP2 26.3.1", "known_error": "In our tests on 28 metals, its plasma frequencies missed the measured ones by 13% in the median and were mostly too high, most of all in the magnets Fe and FeSn, at 1.7 and 2.6 times the measured."}, "notes": ["BoltzTraP2 interpolated the bands from 4075 irreducible k-points. The sums over the Fermi surface are at 300 K, without spin–orbit coupling. The plasma frequency is Drude's, unscreened. All electrons are taken to have one mean free path λ, which isn't calculated. Correlations that make electrons heavier are left out.", "The remaining notes are on the crystal's structure and ground state.", "r²SCAN puts grey tin, the reference for Sn, about 0.1 eV per atom too far below white tin, the metal (against the real difference in Mehl et al., arXiv:2010.07168). So a metal's formation energy can be about 0.1 eV too high for each Sn atom, as our fit to measured intermetallics also finds, with a wide scatter. That changes its energy above the hull only where elemental Sn is a competing phase."], "values": {"plasma_frequency_eV": 5.4, "rms_fermi_velocity_1e5_m_per_s": 7.99, "resistivity_times_mean_free_path_1e-16_ohm_m2": 14.6, "lowest_plasma_frequency_eV": 5.12, "highest_plasma_frequency_eV": 5.92, "resistivity_times_mean_free_path_along_best_axis_1e-16_ohm_m2": 12.1, "resistivity_times_mean_free_path_along_worst_axis_1e-16_ohm_m2": 16.2}, "structure": {"cell": {"a": 6.465, "c": 16.04}, "sites": [["Ni", "3a", 0, 0, 0], ["Ag", "3b", 0, 0, 0.5], ["Sn", "18f", 0.0334, 0.4053, 0.4137]], "relaxed_in": "r²SCAN", "starting_structure": "a calculated one from the Alexandria database"}, "ground_state": {"method": "r²SCAN", "program": "dft", "energy_above_hull_meV_per_atom": 153, "magnetic_order": "none"}, "notes_on_the_results": {"notes": ["The plasma frequency is 5.12 eV in the ab plane and 5.92 along c, with a root mean square of 5.40. On their own k-mesh, these sums have 0.42 states per eV and atom at the Fermi level.", "The resistivity times λ is 16.2 × 10⁻¹⁶ Ω m² in the ab plane and 12.1 along c, with a harmonic mean of 14.6."]}, "run_times": {"this_property": ["r²SCAN single point with band energies (8 atoms, 6×6×6 k-mesh, bands at 60 k-points): 34 s on 4 vCPUs (Intel Xeon).", "r²SCAN single point with band energies, 10 runs (8 atoms, 6×6×6 k-mesh): from 10 s (bands at 172 k-points) to 28 s (bands at 1,358 k-points) on 16 vCPUs (AMD EPYC), summing to 2.9 min.", "BoltzTraP2, band interpolation and Boltzmann transport, 4 runs (8 atoms, 5 bands): from 8 s (60 irreducible k-points) to 17 s (1,342 irreducible k-points) on 4 vCPUs, summing to 48 s.", "BoltzTraP2, band interpolation and Boltzmann transport (8 atoms, 5 bands, 4,075 irreducible k-points): 55 s on 32 vCPUs (Intel Xeon).", "Together these used 81 vCPU-minutes."]}}